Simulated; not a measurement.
{"formula": "Ca2Cu3O5", "space_group": "Cmmm", "property": "electronic permittivity and Born charges", "method": {"name": "HSE06 perturbation theory, with the ions held, on the structure from r²SCAN, in its magnetic order and averaged over that order's domains", "program": "dft", "known_error": "In our tests of HSE06 on 15 magnetic insulators, beside four in which it gave no value or didn't finish, the electronic permittivity was typically 6% from the measured one, and no crystal's mean error was much over 10%, except in two compounds of Eu, whose values were 20 and 51% too high."}, "notes": ["The indices and the reflectance, at normal incidence, hold well below the gap and above the vibrations, and the polarisability is by Clausius and Mossotti's relation. A single permittivity is a mean over directions, and the single index and the reflectance follow from the mean electronic permittivity. The principal indices are listed lowest first, and the birefringence is their spread.", "Tensors have x along a and y in the plane of a and b, and a Born tensor is that of the atom at its site's listed position, with a row for each direction of the field. An element's sites are numbered in the structure's order.", "The structure's stability wasn't tested in HSE06.", "The remaining notes are on the crystal's structure and ground state.", "r²SCAN can choose the wrong magnetic order, or give one to a crystal that really has none."], "caution": "Some of these results are doubtful; see the notes after them.", "values": {"electronic_permittivity": 4.81, "refractive_index": 2.19, "principal_refractive_indices": [1.875, 2.28, 2.394], "birefringence": 0.519, "reflectance_below_the_gap": 0.14, "electronic_polarisability_Å3_per_formula_unit": 15.7, "electronic_permittivity_tensor": [[5.73, 0, 0], [0, 5.2, 0], [0, 0, 3.51]], "born_charges_e": [{"site": "Ca", "mean": 2.45, "tensor": [[2.29, 0, 0], [0, 2.39, 0], [0, 0, 2.68]]}, {"site": "Cu1", "mean": 1.87, "tensor": [[2.6, 0, 0], [0, 2.52, 0], [0, 0, 0.48]]}, {"site": "Cu2", "mean": 1.87, "tensor": [[2.56, 0, 0], [0, 2.41, 0], [0, 0, 0.65]]}, {"site": "O1", "mean": -2.16, "tensor": [[-3.06, 0, 0], [0, -1.82, 0], [0, 0, -1.6]]}, {"site": "O2", "mean": -2.08, "tensor": [[-2.8, 0, 0], [0, -2.23, 0], [0, 0, -1.2]]}, {"site": "O3", "mean": -2.11, "tensor": [[-1.82, 0, 0], [0, -2.92, 0], [0, 0, -1.57]]}]}, "structure": {"cell": {"a": 3.857, "b": 19.076, "c": 3.192}, "sites": [["Ca", "4i", 0, 0.1005, 0], ["Cu", "2c", 0.5, 0, 0.5], ["Cu", "4j", 0, 0.3004, 0.5], ["O", "2d", 0, 0, 0.5], ["O", "4j", 0, 0.2, 0.5], ["O", "4j", 0, 0.3999, 0.5]], "relaxed_in": "r²SCAN", "starting_structure": "a calculated one, made by putting other elements into a structure from the Materials Project or the Crystallography Open Database and relaxing it with the learned potential PET-OMat"}, "ground_state": {"method": "r²SCAN", "program": "dft", "energy_above_hull_meV_per_atom": 28, "magnetic_order": "antiferromagnetic"}, "notes_on_the_results": {"notes": ["Where the gap without exact exchange is narrow or closed, as it is here, HSE06's electronic permittivity can be far off.", "The remaining notes are on the crystal's structure and ground state.", "Learned potentials relaxed some other structures of this formula and put them higher, and DFT didn't calculate them, so one may still be lower.", "Without a U, the gap in r²SCAN of a compound with moments on an open d shell can be several times too narrow."]}, "run_times": {"this_property": ["HSE06 single point (20 atoms, 36 k-points, spin-polarised): 73 s on 16 vCPUs (AMD EPYC).", "HSE06 DFPT permittivity and Born charges with their ground state (20 atoms, 36 k-points, spin-polarised): 65 min on 32 vCPUs (AMD EPYC).", "Together these used 35 vCPU-hours."]}}